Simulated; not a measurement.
{"formula": "Ca3Zn4Ge4", "space_group": "Immm", "property": "electric field gradients and quadrupole couplings", "method": {"name": "r²SCAN", "program": "dft", "known_error": "In our tests on 74 crystals, 83 quadrupole couplings of various elements lay typically 10% from the measured ones, and within 25% four times in five, though small ones can be far off."}, "notes": ["The gradients are for atoms at rest. Vzz is the tensor's principal value of largest size. A coupling is the size of eQVzz/h, for the isotope's tabulated quadrupole moment Q (Stone, IAEA, INDC(NDS)-0833, 2021). A site's number counts its element's sites in the structure's order."], "caution": "Some of these results are doubtful; see the notes after them.", "structure": {"cell": {"a": 4.444, "b": 6.74, "c": 14.31}, "sites": [["Ca", "2a", 0, 0, 0], ["Ca", "4j", 0.5, 0, 0.3761], ["Zn", "8l", 0, 0.3083, 0.3336], ["Ge", "4h", 0, 0.1869, 0.5], ["Ge", "4i", 0, 0, 0.2202]], "relaxed_in": "r²SCAN", "starting_structure": "a calculated one from the Alexandria database"}, "values": {"sites": {"Ca1": {"Vzz_1e21_V_per_m2": -1.86, "asymmetry": 0.02, "isotope": "43Ca", "quadrupole_coupling_size_MHz": 1.83, "highest_NQR_line_MHz": 0.393}, "Ca2": {"Vzz_1e21_V_per_m2": 0.89, "asymmetry": 0.85, "isotope": "43Ca", "quadrupole_coupling_size_MHz": 0.882, "highest_NQR_line_MHz": 0.174}, "Zn": {"Vzz_1e21_V_per_m2": -2.26, "asymmetry": 0.9, "Vzz_axis": "at 23° to its shortest bond (to Ge)", "isotope": "67Zn", "quadrupole_coupling_size_MHz": 6.67, "highest_NQR_line_MHz": 1.79}, "Ge1": {"Vzz_1e21_V_per_m2": -10.8, "asymmetry": 0.75, "isotope": "73Ge", "quadrupole_coupling_size_MHz": 51.0, "highest_NQR_line_MHz": 8.09}, "Ge2": {"Vzz_1e21_V_per_m2": -6.66, "asymmetry": 0.59, "isotope": "73Ge", "quadrupole_coupling_size_MHz": 31.6, "highest_NQR_line_MHz": 5.11}}}, "ground_state": {"method": "r²SCAN", "program": "dft", "energy_above_hull_meV_per_atom": 21, "magnetic_order": "none"}, "notes_on_the_results": {"notes": ["At Ca1, Ca2, Ge1 and Ge2, a coarser mesh of k-points may change the gradient by up to a quarter, or by 0.04 × 10²¹ V/m² where it is small.", "Where the asymmetry is near 1, Vzz's sign and axis say little."]}, "run_times": {"this_property": ["r²SCAN single point with electric field gradients (11 atoms, 960 k-points): 14 s on 16 vCPUs (AMD EPYC).", "r²SCAN single point with electric field gradients (11 atoms, 432 k-points): 27 s on 4 vCPUs (AMD EPYC).", "Together these used 5.5 vCPU-minutes."]}}